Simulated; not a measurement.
{"formula": "Ca2MgF6", "space_group": "P4_2/mnm", "property": "refractive index and optical absorption", "method": {"name": "r²SCAN by independent particles, moved to HSE06's gap, without excitons, local fields, phonons or spin–orbit coupling", "program": "dft", "known_error": "In our tests on 54 crystals with direct gaps over 1.2 eV, it missed the refractive index measured below the gap by 3% on average, while Abbe numbers were about a quarter too high, and absorption near the edge was often only half the measured."}, "notes": ["The onsets rest on HSE06's gap, which is too narrow in such halides, and leave out excitons, which lower a real edge and so take back part of that error. In our tests on five, that gap lay from 1.5 eV under the measured edge of absorption to 0.3 above it.", "The remaining notes are on the crystal's structure and ground state.", "The gap of a halide in r²SCAN is typically 25 to 35% too narrow, by our tests."], "values": {"refractive_index_at_long_wavelengths": 1.4, "electronic_permittivity": 1.97, "refractive_index_at_589_nm": 1.41, "refractive_index_at_589_nm_by_polarisation": {"across c": 1.4, "along c": 1.42}, "birefringence_at_long_wavelengths": 0.021, "birefringence_at_589_nm": 0.021, "abbe_number": 110, "onset_of_direct_absorption_at_1_per_μm_eV": 9.26, "onset_above_band_gap_eV": 0.22, "onset_of_direct_absorption_at_10_per_μm_eV": 9.91, "direct_absorption_at_589_nm_per_μm": 0, "efficiency_of_an_ideal_solar_cell_0.5_μm_thick_by_direct_absorption_percent": 0.0}, "structure": {"cell": {"a": 4.995, "c": 10.111}, "sites": [["Ca", "4e", 0, 0, 0.334], ["Mg", "2a", 0, 0, 0], ["F", "4f", 0.2846, 0.2846, 0], ["F", "8j", 0.315, 0.315, 0.349]], "relaxed_in": "r²SCAN", "starting_structure": "a calculated one from the Alexandria database"}, "ground_state": {"method": "r²SCAN", "program": "dft", "energy_above_hull_meV_per_atom": 70, "magnetic_order": "none"}, "notes_on_the_results": {"notes": ["Every transition is moved up by 1.40 eV, which makes the least direct gap 9.04 eV, as in HSE06. That is also its band gap.", "The transition across r²SCAN's least direct gap, at Γ, is forbidden or nearly so: its Kane energy 2|p|²/m is under 0.01 eV. The first transition at that point whose mean Kane energy is 1 eV or more lies 0.19 eV higher.", "Some polarisation reaches 1 per μm at 9.24 eV, and at 9.54 eV all of them do, a spread of 0.30 eV. By axis, it is first reached at 9.24 eV across c and 9.54 eV along c.", "Up to 16 eV, the mean ε₂, smoothed, has peaks of 2.3 at 12.1 eV and 2.4 at 14.0 eV."]}, "run_times": {"this_property": ["HSE06 single point with band energies (18 atoms, 18 k-points, bands at 4 k-points): 16 s on 16 vCPUs (AMD EPYC).", "r²SCAN single point with independent-particle optics, 2 runs (18 atoms, 64 k-points): 11 s (1 k-point for the optics, 64 empty bands) and 4.5 min (86 empty bands) on 4 vCPUs (AMD EPYC).", "Together these used 23 vCPU-minutes."]}}